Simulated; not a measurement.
{"formula": "Fe3Se4", "space_group": "C2/m", "property": "electric field gradients and quadrupole couplings", "method": {"name": "r²SCAN", "program": "dft", "known_error": "In our tests on 74 crystals, none a known magnet or with a U, 83 quadrupole couplings lay typically 10% from the measured ones, but small ones can be far off, and in four salts with nearly degenerate d orbitals Fe's Mössbauer splittings were mostly 1.6 to 3 times too large."}, "notes": ["The gradients are for atoms at rest. Vzz is the tensor's principal value of largest size. A site's number counts its element's sites in the structure's order.", "The gradients are those of the magnetic state, whose order, uneven filling of the orbitals or slight distortion can give a site a gradient or an asymmetry that the structure's symmetry forbids. Where it makes a site's atoms differ, the largest is given.", "The remaining notes are on the crystal's structure and ground state.", "A real form can lie above another if it is made at high pressure or temperature. DFT can also misrank two forms, as r²SCAN puts rutile above anatase, and hcp Co above bcc.", "Without a U, r²SCAN can turn an insulating sulfide or selenide with moments into a metal, as r²SCAN did GaV₄S₈ in our tests, though most such metals had no gap in HSE06 either.", "r²SCAN can give a metal moments that are too large, or that the real one lacks, and can choose the wrong order."], "caution": "Some of these results are doubtful; see the notes after them.", "values": {"sites": {"Fe1": {"Vzz_1e21_V_per_m2": -3.22, "asymmetry": 0.06, "Vzz_axis": "at 42° to its shortest bond (to Se)"}, "Fe2": {"Vzz_1e21_V_per_m2": -3.86, "asymmetry": 0.36, "Vzz_axis": "towards a neighbouring Se"}, "Se1": {"Vzz_1e21_V_per_m2": -7.93, "asymmetry": 0.08}, "Se2": {"Vzz_1e21_V_per_m2": -9.66, "asymmetry": 0.73}}}, "structure": {"cell": {"a": 15.115, "b": 3.329, "c": 7.09, "beta": 127.7}, "sites": [["Fe", "2a", 0, 0, 0], ["Fe", "4i", 0.2359, 0, 0.3343], ["Se", "4i", 0.1156, 0, 0.4638], ["Se", "4i", 0.3733, 0, -0.0035]], "relaxed_in": "r²SCAN", "starting_structure": "a measured one from the Crystallography Open Database"}, "ground_state": {"method": "r²SCAN", "program": "dft", "energy_above_hull_meV_per_atom": 85, "magnetic_order": "antiferromagnetic", "kind_of_order_is_decided_in_this_method": false}, "notes_on_the_results": {"notes": ["By Löwdin's projections, Fe1's d orbitals hold 6.46 electrons, and dxy + dx²−y² − (dxz + dyz)/2 − dz² is −0.10, with z along the axis of Vzz; Fe2's d orbitals hold 6.60 electrons, and dxy + dx²−y² − (dxz + dyz)/2 − dz² is −0.24, with z along the axis of Vzz. These counts move charge from anions to cations, so they compare only between sites with like neighbours, and to about 0.03 electron. A positive imbalance makes Vzz more positive, but uneven p orbitals, which aren't counted, often outweigh it.", "At Se1 and Se2, a coarser mesh of k-points may change the gradient by up to a quarter, or by 0.04 × 10²¹ V/m² where it is small.", "The remaining notes are on the crystal's structure and ground state.", "The crystal's relaxation moved far from the starting structure.", "Its volume ends 14% larger and its cell's a ends 19% longer than in the measured structure from which it began, which is beyond the usual error.", "Another structure of this formula, one built by analogy with a form of Co₃Se₄, in space group Fd-3m, lies 28 meV per atom below the crystal.", "Another structure of this formula, a measured one (COD 1527086) in space group C2/m too but with its atoms arranged differently, lies 11 meV per atom above the crystal.", "The magnetic order is undecided, since the lowest states are too close to rank with confidence."]}, "run_times": {"this_property": ["r²SCAN single point with electric field gradients, 2 runs (14 atoms, spin-polarised): 49 s (400 k-points) and 80 s (735 k-points) on 16 vCPUs (AMD EPYC).", "r²SCAN single point (14 atoms, 384 k-points, spin-polarised): 61 s on 16 vCPUs (AMD EPYC).", "Together these used 51 vCPU-minutes."]}}